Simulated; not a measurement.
{"formula": "Mg3Ir4Ge4", "space_group": "Immm", "property": "relaxed structure and formation energy", "method": {"name": "r²SCAN", "program": "our DFT code", "known_error": "On alloys and other crystals with few anions or none in our tests, it missed measured formation enthalpies by 0.05 eV per atom and volumes by 1.5% on average. Its competing phases and elements may have used any of our builds. Put on one zero, their energies agreed within 0.13 meV per atom in nine of ten, but about one magnetic run in fifty ended in another state."}, "notes": ["A learned potential took the relaxation's first steps, and DFT finished it. No distortion of lower symmetry was looked for, except any that an order of spins or orbitals brings, so the crystal may be unstable against one.", "The values with spin–orbit coupling rest on a further run, with no atom moved. All the others leave it out. In our tests on six compounds, our DFT code and VASP differed by 0.01 eV per atom on average in the coupling's effect on the formation energy.", "The hull is built from a list of measured and predicted phases of these elements, in the same method. Most of those were relaxed by a learned potential and then loosely by DFT, which in a few left the potential's cell as it was.", "In our tests the cohesive energies of 22 transition metals missed by 0.4 eV per atom on average, and a compound carries its elements' errors in proportion.", "The states at the Fermi level are averaged over about 0.1 eV.", "A label such as Mg1 counts that element's sites, in the structure's order.", "The formation energy is relative to hcp Mg, fcc Ir and diamond Ge."], "structure": {"cell": {"a": 3.01, "b": 8.061, "c": 14.484}, "sites": [["Mg", "2a", 0, 0, 0], ["Mg", "4j", 0.5, 0, 0.4009], ["Ir", "4h", 0, 0.2244, 0.5], ["Ir", "4i", 0, 0, 0.2379], ["Ge", "8l", 0, 0.2871, 0.3351]], "relaxed_in": "r²SCAN", "before_relaxation": {"source": "a calculated one from the Alexandria database", "space_group": "Immm", "cell": {"a": 3.027, "b": 8.148, "c": 14.63}, "sites": [["Mg", "2a", 0, 0, 0], ["Mg", "4j", 0.5, 0, 0.4013], ["Ir", "4h", 0, 0.2246, 0.5], ["Ir", "4i", 0, 0, 0.239], ["Ge", "8l", 0, 0.2874, 0.3351]]}}, "values": {"formation_energy_eV_per_atom": -0.399, "energy_above_hull_meV_per_atom": 100, "cohesive_energy_eV_per_atom": 4.87, "band_gap_eV": 0.0, "states_at_fermi_level_per_eV_per_atom": 0.26, "unenhanced_sommerfeld_coefficient_mJ_per_K2_per_mol_of_atoms": 0.61, "density_g_per_cm3": 10.7, "volume_Å3_per_atom": 15.97, "magnetic_order": "none", "formation_energy_with_spin_orbit_eV_per_atom": -0.381, "band_gap_with_spin_orbit_eV": 0.0, "states_at_fermi_level_with_spin_orbit_per_eV_per_atom": 0.27, "dimensions_of_bonding": 3, "is_polar": false, "nearest_neighbours_Å": {"Ir–Ge": 2.44, "Mg–Ir": 2.68}, "neighbours": {"Mg1": "6 Ir (4 at 2.68 and 2 at 3.45 Å), 2 Mg at 3.01 Å and 8 Ge at 3.30 Å", "Mg2": "6 Ir (4 at 2.76 and 2 at 2.80 Å), 3 Mg (1 at 2.87 and 2 at 3.01 Å) and 4 Ge at 2.92 Å", "Ir1": "2 Ge at 2.44 Å, 6 Mg (2 at 2.68 and 4 at 2.76 Å) and 2 Ir at 3.01 Å", "Ir2": "6 Ge (4 at 2.52 and 2 at 2.71 Å), 3 Mg (2 at 2.80 and 1 at 3.45 Å) and 2 Ir at 3.01 Å", "Ge": "4 Ir (1 at 2.44, 2 at 2.52 and 1 at 2.71 Å), 4 Mg (2 at 2.92 and 2 at 3.30 Å) and 4 Ge (2 at 2.95 and 2 at 3.01 Å) [1 more Mg at 3.82 Å]"}, "lowest_mixture_of_other_formulas": [{"formula": "MgIrGe", "space_group": "Pnma", "share_of_atoms": 0.662, "formation_energy_eV_per_atom": -0.531, "structure_is_from": "OQMD"}, {"formula": "Mg4Ir7Ge6", "space_group": "Im-3m", "share_of_atoms": 0.221, "formation_energy_eV_per_atom": -0.48, "structure_is_from": "Alexandria"}, {"formula": "Ir4Ge5", "space_group": "P-4c2", "share_of_atoms": 0.117, "formation_energy_eV_per_atom": -0.355, "structure_is_from": "the Materials Project"}], "energy_above_that_mixture_meV_per_atom": 100}, "notes_on_the_results": {"notes": ["Another structure of this formula, one built by analogy with a form of Ca₃Ir₄Ge₄, in space group I-43m, lies 75 meV per atom above the crystal.", "No lower state came from starting with parallel spins.", "Its electrons could fill whole bands, but these overlap the next by at least 1.46 eV."]}, "run_times": {"relaxation_and_ground_state": ["The learned potential PET-MAD, first guess at the structure, which DFT may not use (11 atoms): 11 s on 4 vCPUs (AMD EPYC).", "Our DFT code, r²SCAN single point, 5 runs (11 atoms): from 11 s (64 k-points, spin-polarised) to 34 s (480 k-points) on 4 vCPUs, summing to 1.8 min.", "Our DFT code, r²SCAN relaxation (11 atoms, 225 k-points, 5 steps): 9 s on 16 vCPUs (AMD EPYC).", "Our DFT code, r²SCAN single point with band energies (11 atoms, 320 k-points, bands at 233 k-points): 12 s on 16 vCPUs (AMD EPYC).", "Our DFT code, r²SCAN single point with density of states (11 atoms, 96 k-points, 768-point k-mesh for the density of states): 9 s on 16 vCPUs (AMD EPYC).", "Our DFT code, r²SCAN+SOC single point with density of states (11 atoms, 96 k-points, 768-point k-mesh for the density of states): 22 s on 16 vCPUs (AMD EPYC).", "Together these used 22 vCPU-minutes."]}}